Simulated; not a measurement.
{"formula": "Sr2Ir3ZnGa4", "space_group": "P-4m2", "property": "relaxed structure and formation energy", "method": {"name": "r²SCAN", "program": "our DFT code", "known_error": "On alloys and other crystals with few anions or none in our tests, it missed measured formation enthalpies by 0.05 eV per atom and volumes by 1.5% on average. Its competing phases and elements may have used any of our builds. Put on one zero, their energies agreed within 0.13 meV per atom in nine of ten, but about one magnetic run in fifty ended in another state."}, "notes": ["A learned potential took the relaxation's first steps, and DFT finished it. No distortion of lower symmetry was looked for, except any that an order of spins or orbitals brings, so the crystal may be unstable against one.", "The values with spin–orbit coupling rest on a further run, with no atom moved. All the others leave it out. In our tests on six compounds, our DFT code and VASP differed by 0.01 eV per atom on average in the coupling's effect on the formation energy.", "The hull is built from a list of measured and predicted phases of these elements, in the same method. Most of those were relaxed by a learned potential and then loosely by DFT, which in a few left the potential's cell as it was.", "In our tests the cohesive energies of 22 transition metals missed by 0.4 eV per atom on average, and a compound carries its elements' errors in proportion.", "The states at the Fermi level are averaged over about 0.1 eV.", "A label such as Ir1 counts that element's sites, in the structure's order.", "The formation energy is relative to fcc Sr (ferromagnetic in r²SCAN, unlike the real metal; the moments lower that metal by about 8 meV per Sr atom), fcc Ir, hcp Zn and α-Ga.", "Our list of phases has no other structure of this formula, so none was compared."], "structure": {"cell": {"a": 4.275, "c": 10.518}, "sites": [["Sr", "2g", 0, 0.5, 0.2524], ["Ir", "1a", 0, 0, 0], ["Ir", "2g", 0, 0.5, 0.6282], ["Zn", "1b", 0.5, 0.5, 0], ["Ga", "1c", 0.5, 0.5, 0.5], ["Ga", "1d", 0, 0, 0.5], ["Ga", "2g", 0, 0.5, 0.8687]], "relaxed_in": "r²SCAN", "before_relaxation": {"source": "a calculated one from the Alexandria database", "space_group": "P-4m2", "cell": {"a": 4.288, "c": 10.749}, "sites": [["Sr", "2g", 0, 0.5, 0.2532], ["Ir", "1a", 0, 0, 0], ["Ir", "2g", 0, 0.5, 0.6295], ["Zn", "1b", 0.5, 0.5, 0], ["Ga", "1c", 0.5, 0.5, 0.5], ["Ga", "1d", 0, 0, 0.5], ["Ga", "2g", 0, 0.5, 0.8668]]}}, "values": {"formation_energy_eV_per_atom": -0.545, "energy_above_hull_meV_per_atom": 67, "cohesive_energy_eV_per_atom": 4.32, "band_gap_eV": 0.0, "states_at_fermi_level_per_eV_per_atom": 0.45, "unenhanced_sommerfeld_coefficient_mJ_per_K2_per_mol_of_atoms": 1.06, "density_g_per_cm3": 9.47, "volume_Å3_per_atom": 19.22, "magnetic_order": "none", "formation_energy_with_spin_orbit_eV_per_atom": -0.53, "band_gap_with_spin_orbit_eV": 0.0, "states_at_fermi_level_with_spin_orbit_per_eV_per_atom": 0.47, "dimensions_of_bonding": 3, "is_polar": false, "nearest_neighbours_Å": {"Ir–Ga": 2.53, "Zn–Ga": 2.54, "Sr–Ir": 3.27}, "neighbours": {"Sr": "6 Ir (4 at 3.27 and 2 at 3.41 Å), 8 Ga (4 at 3.28 and 4 at 3.37 Å) and 2 Zn at 3.41 Å", "Ir1": "4 Ga at 2.54 Å, 4 Zn at 3.02 Å and 4 Sr at 3.41 Å [distorted cuboctahedron]", "Ir2": "5 Ga at 2.53 Å and 4 Sr at 3.27 Å", "Zn": "4 Ga at 2.54 Å, 4 Ir at 3.02 Å and 4 Sr at 3.41 Å [distorted cuboctahedron]", "Ga1 and Ga2": "4 Ir at 2.53 Å, 4 Ga at 3.02 Å and 4 Sr at 3.37 Å [distorted cuboctahedron]", "Ga3": "3 Ir (1 at 2.53 and 2 at 2.54 Å), 2 Zn at 2.54 Å and 4 Sr at 3.28 Å"}, "lowest_mixture_of_other_formulas": [{"formula": "SrIr2Ga2", "space_group": "Fddd", "share_of_atoms": 0.727, "formation_energy_eV_per_atom": -0.674, "structure_is_by_analogy": true}, {"formula": "SrGa2", "space_group": "P6/mmm", "share_of_atoms": 0.122, "formation_energy_eV_per_atom": -0.602, "structure_is_from": "the Materials Project"}, {"formula": "Sr4Zn51", "space_group": "R-3", "share_of_atoms": 0.108, "formation_energy_eV_per_atom": -0.219, "structure_is_from": "the Materials Project"}, {"formula": "Sr2Ir3Ga9", "space_group": "C2/c", "share_of_atoms": 0.044, "formation_energy_eV_per_atom": -0.584, "structure_is_from": "Alexandria"}], "energy_above_that_mixture_meV_per_atom": 67}, "notes_on_the_results": {"notes": ["No lower state came from starting with parallel or opposed spins."]}, "run_times": {"relaxation_and_ground_state": ["The learned potential PET-MAD, first guess at the structure, which DFT may not use (10 atoms): 18 s on 4 vCPUs (AMD EPYC).", "Our DFT code, r²SCAN single point, 9 runs (10 atoms): from 11 s (256 k-points, light settings) to 29 s (432 k-points) on 4 vCPUs (AMD EPYC), summing to 2.8 min.", "Our DFT code, r²SCAN single point, 3 runs (20 atoms, spin-polarised, light settings): from 18 s (100 k-points) to 26 s (128 k-points) on 16 vCPUs (AMD EPYC), summing to 63 s.", "Our DFT code, r²SCAN relaxation (10 atoms, 196 k-points, 5 steps): 30 s on 4 vCPUs (AMD EPYC).", "Our DFT code, r²SCAN relaxation (10 atoms, 432 k-points, 4 steps): 17 s on 16 vCPUs (AMD EPYC).", "Our DFT code, r²SCAN single point with band energies (10 atoms, 256 k-points, bands at 115 k-points): 18 s on 16 vCPUs (AMD EPYC).", "Our DFT code, r²SCAN single point with density of states (10 atoms, 147 k-points, 1,176-point k-mesh for the density of states): 16 s on 16 vCPUs (AMD EPYC).", "Our DFT code, r²SCAN+SOC single point with density of states (10 atoms, 147 k-points, 1,176-point k-mesh for the density of states): 40 s on 16 vCPUs (AMD EPYC).", "Together these used 55 vCPU-minutes."]}}